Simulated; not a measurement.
{"formula": "I", "space_group": "Cmce", "property": "the electronic and static permittivities, Born charges and optical vibrations at Γ", "method": {"name": "the dielectric response, starting from the crystal as relaxed in r²SCAN+D4", "program": "our DFT code", "run_in": "r²SCAN+D4", "as_run": ["Our DFT code calculated the response to a field by perturbation theory in r²SCAN, and the vibrations at Γ from displacements in r²SCAN+D4, for the relaxed crystal."], "by_quantity": ["birefringence: r²SCAN, of the electrons alone, at long wavelengths; in size", "electronic permittivity: r²SCAN", "refractive index: r²SCAN, of the electrons alone, at long wavelengths"], "in_general": "Perturbation theory gives the electronic permittivity and, except in most magnets, the Born charges. Where it can't take the ground state's functional, another stands in. Harmonic vibrations give the ions' part. Against measurements, r²SCAN's electronic permittivity was typically 5% off (HSE06's 2%), at worst 31% high or 66% low, and the top frequency 3%. Across 120 crystals, r²SCAN's static permittivity was typically 4% off below 20, and 21% above. Our DFT code gives the electrons' response and force constants. A repeat uses VASP. Our own scripts take slopes where runs give only forces or Berry phases, impose symmetry and sum rules, find the modes, and apply Gonze and Lee's formulas.", "caveats": ["In our tests r²SCAN's ε∞ was 7% above measurement in GaAs, but 29% in Cu₂O, whose band edge has d states."]}, "notes": ["Our DFT code calculated the response to a field by perturbation theory in r²SCAN, and the vibrations at Γ from displacements in r²SCAN+D4, for the relaxed crystal."], "caution": "Some of these results are doubtful; see the notes after them.", "values": {"electronic_permittivity": "9.9 (in r²SCAN)", "static_permittivity": null, "refractive_index": "3.146 (in r²SCAN)", "birefringence": "2.474 (in r²SCAN)", "lowest_optical_vibration_at_Γ_in_cm⁻¹": -34, "highest_vibration_at_Γ_without_the_longitudinal_shift_in_cm⁻¹": 175, "highest_vibration_at_Γ_with_the_longitudinal_shift_in_cm⁻¹": 175}, "structure": {"cell": {"a": 7.514, "b": 4.586, "c": 9.795}, "sites": [["I", "8f", 0, 0.1589, 0.1204]], "relaxed_in": "r²SCAN+D4", "starting_structure": "a measured one from the Crystallography Open Database"}, "notes_on_the_results": {"notes": ["Electronic permittivity ε∞, with the ions held: 3.08 along a, 8.73 along b and 17.88 along c, with a mean of 9.90. Well below the gap and above the vibrations, the mean gives a refractive index of 3.146, and the birefringence is 2.474. In r²SCAN, whose gaps are usually too narrow, the least direct gap is only 1.34 eV, so the index and the figures that follow from it may be too large. In our tests r²SCAN's ε∞ was 7% above measurement in GaAs, but 29% in Cu₂O, whose band edge has d states.", "Born charges in e, as means over directions: I 0.00 (principal values −2.16, 0.00 and +2.16).", "The static permittivity is too unsure to count as a result. A vibration at Γ is imaginary, at 34i cm⁻¹, so in r²SCAN+D4 the crystal would distort, unless zero-point motion or heat holds it. The ions' response holds only at a minimum. Moving the atoms along the vibration at 34i cm⁻¹ would lower the space group to Cmc2_1. From the electrons and the real vibrations alone, the static permittivity would be 3.08 along a, 14.1 along b and 17.9 along c, with a mean of 11.7.", "Optical vibrations at Γ, without the longitudinal shift, in cm⁻¹: 34i*, 31, 38, 61, 64*, 79, 88, 161, 175. Those marked * are infrared-active. With the field that a long polar wave brings, the polar vibrations reach 81 cm⁻¹ at most, so the highest frequency is still the 175 of one that isn't polar."], "on_the_method": {"caveats": ["In r²SCAN, whose gaps are usually too narrow, the least direct gap is only 1.34 eV, so the index and the figures that follow from it may be too large.", "The static permittivity is too unsure to count as a result. A vibration at Γ is imaginary, at 34i cm⁻¹, so in r²SCAN+D4 the crystal would distort, unless zero-point motion or heat holds it."]}}, "run_times": {"this_calculation": ["Our DFT code, r²SCAN+D4 finite-difference Γ-point phonons with their ground state, 2 runs (4 atoms): 26 s (605 k-points) and 40 s (144 k-points) on 16 vCPUs (AMD EPYC).", "Our DFT code, r²SCAN DFPT permittivity and Born charges with their ground state (4 atoms, 144 k-points, 2,112-point k-mesh for the field's response in a reduced basis): 9.2 min on 16 vCPUs (AMD EPYC).", "Together these used 2.7 vCPU-hours."]}}